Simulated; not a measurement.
{"formula": "Pt5Cu5B2", "space_group": "F-43m", "property": "relaxed structure and formation energy", "method": {"name": "r²SCAN", "program": "our DFT code", "known_error": "On alloys and other crystals with few anions or none in our tests, it missed measured formation enthalpies by 0.05 eV per atom and volumes by 1.5% on average. Its competing phases and elements may have used any of our builds. Put on one zero, their energies agreed within 0.13 meV per atom in nine of ten, but about one magnetic run in fifty ended in another state."}, "notes": ["A learned potential took the relaxation's first steps, and DFT finished it. No distortion of lower symmetry was looked for, except any that an order of spins or orbitals brings, so the crystal may be unstable against one.", "The values with spin–orbit coupling rest on a further run, with no atom moved. All the others leave it out. In our tests on six compounds, our DFT code and VASP differed by 0.01 eV per atom on average in the coupling's effect on the formation energy.", "The hull is built from a list of measured and predicted phases of these elements, in the same method. Most of those were relaxed by a learned potential and then loosely by DFT, which in a few left the potential's cell as it was.", "In our tests the cohesive energies of 22 transition metals missed by 0.4 eV per atom on average, and a compound carries its elements' errors in proportion.", "The states at the Fermi level are averaged over about 0.1 eV.", "A label such as Pt1 counts that element's sites, in the structure's order.", "The formation energy is relative to fcc Pt, fcc Cu and α-rhombohedral B.", "Our list of phases has no other structure of this formula, so none was compared."], "values": {"formation_energy_eV_per_atom": -0.212, "energy_above_hull_meV_per_atom": 11, "cohesive_energy_eV_per_atom": 5.23, "band_gap_eV": 0.0, "states_at_fermi_level_per_eV_per_atom": 0.32, "unenhanced_sommerfeld_coefficient_mJ_per_K2_per_mol_of_atoms": 0.76, "density_g_per_cm3": 14.71, "volume_Å3_per_atom": 12.37, "magnetic_order": "none", "formation_energy_with_spin_orbit_eV_per_atom": -0.194, "band_gap_with_spin_orbit_eV": 0.0, "states_at_fermi_level_with_spin_orbit_per_eV_per_atom": 0.33, "dimensions_of_bonding": 3, "is_polar": false, "nearest_neighbours_Å": {"Pt–B": 2.16, "Cu–Cu": 2.49}, "neighbours": {"Pt1": "3 B at 2.22 Å, 6 Cu (3 at 2.73 and 3 at 2.85 Å) and 6 Pt (3 at 2.80 and 3 at 2.87 Å)", "Pt2": "2 B at 2.16 Å (147° apart), 6 Cu (2 at 2.64 and 4 at 2.83 Å) and 6 Pt (2 at 2.80 and 4 at 2.94 Å)", "Cu1": "6 Cu (3 at 2.49 and 3 at 2.51 Å) and 6 Pt (3 at 2.64 and 3 at 2.73 Å) [icosahedron]", "Cu2": "6 Cu (2 at 2.49 and 4 at 2.57 Å), 6 Pt (4 at 2.83 and 2 at 2.85 Å) and 2 B at 2.84 Å", "B": "6 Pt (3 at 2.16 and 3 at 2.22 Å) and 3 Cu at 2.84 Å"}, "lowest_mixture_of_other_formulas": [{"formula": "Pt3Cu3B", "space_group": "Fd-3m", "share_of_atoms": 0.972, "formation_energy_eV_per_atom": -0.23, "structure_is_by_analogy": true}, {"formula": "B", "share_of_atoms": 0.028}], "energy_above_that_mixture_meV_per_atom": 11}, "structure": {"cell": {"a": 10.589}, "sites": [["Pt", "16e", 0.1541, 0.1541, 0.1541], ["Pt", "24f", 0.3035, 0, 0], ["Cu", "16e", 0.9162, 0.9162, 0.9162], ["Cu", "24g", 0.5784, 0.25, 0.25], ["B", "16e", 0.3622, 0.3622, 0.3622]], "relaxed_in": "r²SCAN", "before_relaxation": {"source": "a guess, made by putting other elements into another crystal's structure, and relaxing or resizing it with learned potentials", "space_group": "F-43m", "cell": {"a": 10.598}, "sites": [["Pt", "16e", 0.1548, 0.1548, 0.1548], ["Pt", "24f", 0.302, 0, 0], ["Cu", "16e", 0.9164, 0.9164, 0.9164], ["Cu", "24g", 0.5778, 0.25, 0.25], ["B", "16e", 0.3632, 0.3632, 0.3632]]}}, "notes_on_the_results": {"notes": ["The relaxed crystal is itself among the listed phases, one built by analogy with a form of Pd₅Cu₅B₂.", "No lower state came from starting with parallel spins."]}, "run_times": {"relaxation_and_ground_state": ["The learned potential PET-MAD, first guess at the structure, which DFT may not use (24 atoms): 18 s on 4 vCPUs (AMD EPYC).", "Our DFT code, r²SCAN single point, 5 runs (24 atoms): from 28 s (5×5×5 k-mesh, light settings) to 64 s (7×7×7 k-mesh) on 4 vCPUs (Intel Xeon), summing to 3.8 min.", "Our DFT code, r²SCAN relaxation (24 atoms, 5×5×5 k-mesh, 5 steps): 23 s on 16 vCPUs (Intel Xeon).", "Our DFT code, r²SCAN single point with band energies (24 atoms, 6×6×6 k-mesh, bands at 47 k-points): 34 s on 16 vCPUs (Intel Xeon).", "Our DFT code, r²SCAN single point with density of states (24 atoms, 4×4×4 k-mesh, 8×8×8 k-mesh for the density of states): 19 s on 16 vCPUs (Intel Xeon).", "Our DFT code, r²SCAN+SOC single point with density of states (24 atoms, 4×4×4 k-mesh, 8×8×8 k-mesh for the density of states): 73 s on 16 vCPUs (Intel Xeon).", "Together these used 56 vCPU-minutes."]}}